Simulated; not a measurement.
{"film": "amorphous InGaZnO₄", "defect": "one added O", "series": "Added O atoms in amorphous InGaZnO₄, from site to site", "method": "Plane-wave PAW DFT in our DFT code, at the one k-point (¼, ¼, ¼) and at the film's own fixed lattice. r²SCAN found the structures, with the middle of a smooth cutoff at 330 eV in the searches and then at 540 eV. HSE06, DD-PBE0 and HISS are single points at those structures, at 510 eV. DD-PBE0 has 1/ε∞ = 0.276 of exact exchange, by the film's calculated ε∞, and HISS is a double range-separated hybrid. An even number of electrons was relaxed without spin, and then tested for a lower magnetic state in r²SCAN, but in the hybrids only at a peroxide's saddles with a narrow gap. \"HSE06, relaxed\" is no single point, but has each structure converged again in HSE06. At each charge DFT relaxed starting structures about the site. Where a first round of those gave a form of the wanted sort, with an even number of electrons, a learned potential proposed more. The lowest form of that sort was taken, which needn't be the lowest in the cell. Where hops were searched, it then settled, step by step, into any lower minimum that it reaches with its charge kept, either over less than 0.2 eV or, if that minimum is no hop away, by a way no higher than its lowest hop. The film wasn't annealed about it. At −2 the added O is an oxide ion like the rest, and is taken to be the one that is left over when all O are matched to the perfect film's sites by the least movement. At 0 two O are bonded, as a peroxide. The first starts lay within about 3.5 Å of the chosen O, and were followed wherever they relaxed to. The charge −1, which has one hole within 4.2 Å of the added O, was searched from their forms. A single hole counts as trapped if two atoms have at least 0.45 of its spin in r²SCAN, by Hirshfeld's moments. r²SCAN tends to spread a hole, and to distort the film too little about it. It may find none where a hybrid would, and the hybrids' single points may bind one too weakly. That, or a missed form, would make the correlation energy U too low. So a hole was also relaxed in HSE06 directly, with the metals pushed back from one O near the defect, and the spin set there. It began from r²SCAN's lowest minimum, or from the form with no hole, and r²SCAN's starts may include its result. In \"HSE06, relaxed\", levels and comparisons between sites take the lower of the two forms, unless that hole went over 4.2 Å away. Where it's over 0.1 eV the lower, those comparisons leave out the other methods' values that involve this charge, as a film's means always do. They leave out those values in every method where HSE06's hole didn't stay at the defect, and r²SCAN's lies over 0.2 eV above one that spread or went elsewhere. A formation energy has the Fermi level at the same method's conduction edge, counts O from ½O₂ at rest, and has Kumagai and Oba's correction for a charge's images. A level (q/q′) is the Fermi level at which those charges' lowest forms tie. Unless they say otherwise, levels are counted from the same method's conduction edge in the perfect cell, with its atoms at rest, so a positive one is in the band. The valence edge is that cell's highest filled level, and a level under it means that the holes would rather be in the band. Two charges' forms may lie at different places, and what is calculated from both then includes the energy of that move. The edges are from a 2×2×2 mesh through Γ. Electrons that spread over more than a quarter of the atoms are the band's, and give no value. Atoms' charges and spins, lengths and harmonic wavenumbers are r²SCAN's, the last with all but the defect's own atoms held. A free energy adds the ideal gases, those atoms' modes and an O₂'s spin states, less the chosen O's three modes for each O of the film that those atoms include or replace, and no other change in the film's vibrations or edges. To see whether the glass itself had relaxed, each of r²SCAN's forms was undone and relaxed, which can miss a gain. A form one hop away wasn't, and may include one. It's the end of a hop that was recorded, and others may end lower. In, Ga and Zn count as bonded to O, F or N within 2.65, 2.35 and 2.5 Å, and to Cl within 0.35 more. Two anions are bonded within 2.1 Å, or 2.3 with Cl. A metal's count of O leaves out an added O₂. Its bond to O is broken or made if it passes that length by 0.15 Å on both sides. Coordinates are in Å from the middle of the defect's anions, or from the O that has most of a lone hole, as are a form's distances to the chosen site and to other forms. The film's change leaves out any atom that is added or taken out, with its bonds.", "film's_making": "The film is modelled by 8 cubic, periodic and stoichiometric cells of 168 atoms, with no surface and no hydrogen of their own. A learned potential cooled each from a melt, at 10 K/ps from 1,900 to 700 K, at no pressure. r²SCAN relaxed the cells to zero pressure, though a cube keeps a shear stress of about 1 GPa, and aged them: it put a vacancy (neutral, and +2) or a proton at each O, or a hydride beside each metal atom, relaxed, undid that and relaxed again, and kept any form that was over 0.04 eV lower with no O–O or metal–metal bond. A wider search can still find lower ones. A sputtered or ALD film isn't made so, and its structure may differ.", "known_errors": "At 30 sites of ten such defects in three compositions, r²SCAN's search was repeated with up to twice the starts and other random shakes. Of their 55 forms, 51 kept their energy within 0.05 eV. The other four differed by 0.3 to 0.5 eV (20 to 35% of r²SCAN's mean gap), two each way, so a search can miss a lower form. In cells four times as large, relaxed again in r²SCAN at the lower cutoff and with no new search, 55 formation energies moved by 0.13 eV, and 39 levels by 0.12 (root mean squares; both about 9% of that gap). Those of charged added O, of two holes and of two trapped electrons moved by up to 0.5. At the same structures, 16 r²SCAN levels differed in VASP by 0.04 eV, and 47 formation energies by 0.08 (root mean squares; 3 and 6% of that gap). From each method's conduction edge, 27 two-electron levels of added O, and of N, F or Cl in an O's place, lay on average 0.60 eV higher in r²SCAN than in the RPA with G₀W₀'s edge, and 0.42 higher in HSE06 (20 and 14% of G₀W₀'s gap). DD-PBE0's and HISS's differed from the RPA's by 2 and 4% of it (root mean squares).", "lab_check": "No energy or level of this defect in an amorphous film was compared with a measurement, so those and their trends with composition are unchecked. We found no sound measured energy of a peroxide of In, Ga or Zn. In crystals, the enthalpies of making Li₂O₂, SrO₂ and BaO₂ from their metals' oxides and O₂ were compared with measured ones, at 298 K and with r²SCAN's harmonic modes. HSE06's were too high by 0.29 eV for each added O (a root mean square; 49% of their size), which misses our bar of 0.2 eV, DD-PBE0's by 49%, HISS's by 41% and r²SCAN's by 27%. HSE06's changes between metals were off by 17% of the measured changes, within our bar of 50%. HSE06's gap of amorphous InGaZnO₄ is 21% under measured ones, and DD-PBE0's and HISS's are 8 to 9% over.", "cell": {"atoms": "In24 Ga24 Zn24 O96", "side_Å": 12.92, "film's_density_g/cm³": 5.84}, "site": "cell 3, site 151, an O that was chosen at random, apart from its cell's others", "cell's_gap_eV": {"r²SCAN": 1.26, "HSE06": 2.38, "DD-PBE0": 3.33, "HISS": 3.27, "HSE06, relaxed": 2.4}, "calculated_static_permittivity_in_the_correction": 13.1, "charges": [{"charge": "0", "starting_structures": "45", "it_is": "a peroxide ion", "bonds": ["O–O at 1.474 Å"], "its_anions": [{"atom": "O", "its_metals_(and_how_many_O_each_has)": "Ga at 1.94 Å (4 O), In at 2.21 Å (6 O)", "Bader_charge_e": -0.72}, {"atom": "O", "its_metals_(and_how_many_O_each_has)": "In at 2.10 Å (6 O), Zn at 2.17 Å (5 O)", "Bader_charge_e": -0.67}], "from_the_chosen_site_Å": 3.52, "film's_change": {"furthest_move": "O by 0.48 Å", "bonds_broken": "1 In–O", "bonds_made": "1 Ga–O"}, "its_own_atoms'_wavenumbers_cm⁻¹": [900, 516, 429, 374, 244, 170], "to_add_for_a_free_energy_eV": {"against": "0.2 bar of O₂"}}, {"charge": "−1", "starting_structures": "8, of which 5 spread the hole over many atoms", "its_anions": [{"atom": "O", "its_metals_(and_how_many_O_each_has)": "Zn at 1.94 Å (5 O), Zn at 1.96 Å (5 O), Zn at 2.04 Å (4 O), Zn at 2.05 Å (6 O)", "Bader_charge_e": -1.16, "spin": 0.24}], "atoms_with_at_least_0.1_of_the_hole's_spin": [{"atom": "O", "its_metals_(and_how_many_O_each_has)": "Zn at 1.88 Å (4 O), Zn at 2.00 Å (5 O), In at 2.13 Å (5 O), Zn at 2.33 Å (6 O)", "Bader_charge_e": -1.13, "spin": 0.26, "is_the_defect's_own_atom": false}, {"atom": "O", "its_metals_(and_how_many_O_each_has)": "Zn at 1.94 Å (5 O), Zn at 1.96 Å (5 O), Zn at 2.04 Å (4 O), Zn at 2.05 Å (6 O)", "Bader_charge_e": -1.16, "spin": 0.24, "from_the_first_Å": 2.65, "is_the_defect's_own_atom": true}, {"atom": "O", "its_metals_(and_how_many_O_each_has)": "Ga at 1.81 Å (4 O), Zn at 1.86 Å (4 O), Zn at 2.03 Å (5 O)", "Bader_charge_e": -1.23, "spin": 0.1, "from_the_first_Å": 5.28, "is_the_defect's_own_atom": false}], "from_the_chosen_site_Å": 3.9, "film's_change": {"furthest_move": "Zn by 0.77 Å", "move_over_0.5_Å": "1 Zn and 1 O", "bonds_broken": "1 In–O and 1 Zn–O"}, "of_which_the_images'_correction_in_r²SCAN_eV": 0.11, "the_hole_as_it_relaxed_in_HSE06_directly,_with_that_method's_lengths_and_spins": {"its_anions": [{"atom": "O", "its_metals_(and_how_many_O_each_has)": "Zn at 2.01 Å (5 O), Zn at 2.03 Å (5 O), Zn at 2.06 Å (6 O), Zn at 2.09 Å (4 O)", "spin": 0.45}], "atoms_with_at_least_0.1_of_the_hole's_spin": [{"atom": "O", "its_metals_(and_how_many_O_each_has)": "Zn at 2.01 Å (5 O), Zn at 2.03 Å (5 O), Zn at 2.06 Å (6 O), Zn at 2.09 Å (4 O)", "spin": 0.45, "is_the_defect's_own_atom": true}, {"atom": "O", "its_metals_(and_how_many_O_each_has)": "Zn at 1.90 Å (4 O), Zn at 2.04 Å (5 O), In at 2.14 Å (5 O), Zn at 2.27 Å (6 O)", "spin": 0.31, "from_the_first_Å": 2.51, "is_the_defect's_own_atom": false}, {"atom": "O", "its_metals_(and_how_many_O_each_has)": "Ga at 1.81 Å (4 O), Zn at 1.85 Å (4 O), Zn at 2.01 Å (5 O)", "spin": 0.11, "from_the_first_Å": 2.62, "is_the_defect's_own_atom": false}], "from_the_chosen_site_Å": 3.97, "from_the_other_charges'_forms_Å": {"0": 5.6, "−2": 0.1}, "film's_change": {"furthest_move": "Zn by 0.73 Å", "move_over_0.5_Å": "1 Zn", "bonds_broken": "1 In–O and 1 Zn–O"}}}, {"charge": "−2", "starting_structures": "39", "it_is": "an oxide ion", "its_anions": [{"atom": "O", "its_metals_(and_how_many_O_each_has)": "Zn at 1.92 Å (5 O), Zn at 1.97 Å (5 O), Zn at 1.99 Å (4 O), Zn at 2.00 Å (5 O)", "Bader_charge_e": -1.3}], "from_the_chosen_site_Å": 3.9, "film's_change": {"furthest_move": "Zn by 0.81 Å", "move_over_0.5_Å": "1 Zn, 1 O and 1 In", "bonds_broken": "1 In–O and 1 Zn–O"}, "its_own_atoms'_wavenumbers_cm⁻¹": [558, 511, 301], "highest_filled_Kohn–Sham_level,_where_it's_over_the_valence_edge_and_lies_at_the_defect,_from_the_conduction_edge_eV": {"r²SCAN": -0.71, "HSE06": -1.84, "DD-PBE0": -2.79, "HISS": -2.72, "HSE06, relaxed": -1.92}, "of_which_the_images'_correction_in_r²SCAN_eV": 0.45, "to_add_for_a_free_energy_eV": {"against": "0.2 bar of O₂", "100 °C": 0.39}}], "between_the_charges'_forms_in_r²SCAN_Å": {"0 and −1": 5.6, "0 and −2": 5.6, "−1 and −2": 0.0}, "levels_from_the_conduction_edge_eV": {"(0/−2)": {"r²SCAN": -1.07, "HSE06": -1.25, "DD-PBE0": -1.66, "HISS": -1.71, "HSE06, relaxed": -1.29}, "(−1/−2)": {"r²SCAN": -0.88, "HSE06": -1.58, "DD-PBE0": -2.06, "HISS": -2.26, "HSE06, relaxed": -1.57}}, "those_levels_over_the_valence_edge_eV": {"(0/−2)": {"r²SCAN": 0.19, "HSE06": 1.13, "DD-PBE0": 1.67, "HISS": 1.56, "HSE06, relaxed": 1.11}, "(−1/−2)": {"r²SCAN": 0.38, "HSE06": 0.8, "DD-PBE0": 1.27, "HISS": 1.01, "HSE06, relaxed": 0.82}}, "stablest_of_these_charges_at_the_conduction_edge,_before_any_hop": {"r²SCAN": "−2", "HSE06": "−2", "DD-PBE0": "−2", "HISS": "−2", "HSE06, relaxed": "−2"}, "those_methods_agree_on_it": true, "note_on_the_runs": "A run of rough relaxations has up to four, with the time of all and the steps of the longest.", "run_times": ["rough r²SCAN relaxations of a search, in our DFT code, 35 runs (168 to 169 atoms): 67 to 1,603 s each on 4 vCPUs (AMD EPYC, Intel Xeon).", "relaxations with a learned potential, and not DFT, 2 runs (169 atoms): 8 s each on one shared H100.", "r²SCAN relaxation and single point, in our DFT code, 7 runs (168 to 169 atoms): 166 to 1,420 s each on 8 vCPUs (AMD EPYC, Intel Xeon).", "single points in HSE06, DD-PBE0, HISS, with the search for lower states, in our DFT code, 3 runs (169 atoms): 44 to 140 s each on one H100.", "HSE06 relaxation and single point, in our DFT code, 4 runs (169 atoms): 32 to 78 s each on one H100.", "r²SCAN force constants by finite differences, in our DFT code, 3 runs (168 to 169 atoms): 217 to 1,271 s each on 8 vCPUs (AMD EPYC, Intel Xeon).", "the molecule O₂ in each method, in our DFT code (2 atoms): 231 s on 8 vCPUs (AMD EPYC).", "single points in HSE06, DD-PBE0, HISS, with the search for lower states, in our DFT code (168 atoms): 38 s on one H200.", "HSE06 relaxation and single point, in our DFT code (168 atoms): 26 s on one H200.", "single points in r²SCAN, HSE06, DD-PBE0, HISS, with the search for lower states, in our DFT code (168 atoms): 125 s on one H200.", "single points in HSE06, with the search for lower states, in our DFT code (168 atoms): 37 s on one H200."]}